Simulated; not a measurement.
{"formula": "NaGaGe", "space_group": "P6_3/mmc", "property": "spin–orbit splittings at the band edges", "method": {"name": "r²SCAN with spin–orbit coupling", "program": "dft", "known_error": "In our tests on 11 semiconductors with no atom heavier than tellurium, r²SCAN's split-off energies were typically 5% under the measured ones (in Carrier and Wei, arXiv:cond-mat/0403409), while its gaps are usually too narrow, and its spin splittings have had only one test against measurement (Sakano et al., arXiv:1205.3005)."}, "notes": ["The bands, and so the gap, were made self-consistent with spin–orbit coupling, with no atom moved.", "The crystal has an inversion, which with time reversal keeps every level twofold, so no band's spins are split.", "Coordinates of k are in the reciprocal axes of the conventional cell."], "caution": "The crystal's structure or ground state is in some doubt; see the notes after the results.", "values": {"r²SCAN_gap_without_the_coupling_eV": 0.51, "r²SCAN_gap_with_the_coupling_eV": 0.42, "valence_top_at": "Γ", "conduction_bottom_at": "near k = (0.5, 0, 0.23)", "valence_spin_splitting_meV": 0, "valence_spin_splitting_coefficient_α_eV_Å": 0, "conduction_spin_splitting_meV": 0, "conduction_spin_splitting_coefficient_α_eV_Å": 0}, "structure": {"cell": {"a": 4.163, "c": 9.358}, "sites": [["Na", "2a", 0, 0, 0], ["Ga", "2c", "1/3", "2/3", 0.25], ["Ge", "2d", "1/3", "2/3", 0.75]], "relaxed_in": "r²SCAN", "starting_structure": "a calculated one from the Alexandria database"}, "ground_state": {"method": "r²SCAN", "program": "dft", "energy_above_hull_meV_per_atom": 6, "magnetic_order": "none"}, "notes_on_the_results": {"notes": ["Without the coupling, neither edge is a threefold level that lies clear of the other bands, so no split-off energy is given.", "The remaining notes are on the crystal's structure and ground state.", "The crystal lies 6 meV per atom above another structure of this formula, one from Alexandria in space group Pnma.", "At its size, the gap in r²SCAN is typically 20 to 40% too narrow, by our tests, and can be under half the real one."]}, "run_times": {"this_property": ["r²SCAN+SOC single point with band energies (6 atoms, 147 k-points, with a search for the band edges over many further k-points): 9 s on 16 vCPUs (Intel Xeon)."]}}